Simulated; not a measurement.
{"formula": "Mg14SiBi", "space_group": "Amm2", "property": "relaxed structure and formation energy", "method": {"name": "r²SCAN", "program": "dft", "known_error": "On alloys and other crystals with few anions or none in our tests, it missed measured formation enthalpies by 0.05 eV per atom and volumes by 1.5% on average. Its competing phases and elements may have used any of our builds. Put on one zero, their energies agreed within 0.13 meV per atom in nine of ten, but about one magnetic run in fifty ended in another state."}, "notes": ["A learned potential took the relaxation's first steps, and DFT finished it. No distortion of lower symmetry was looked for, except any that an order of spins or orbitals brings, so the crystal may be unstable against one.", "The values with spin–orbit coupling rest on a further run, with no atom moved. All the others leave it out.", "The hull is built from a list of measured and predicted phases of these elements, in the same method. Most of those were relaxed by a learned potential and then loosely by DFT, which in a few left the potential's cell as it was.", "Without spin–orbit coupling, which lowers free atoms of Tl, Pb, Bi and Po, the cohesive energy is too high.", "The states at the Fermi level are averaged over about 0.1 eV.", "A label such as Mg1 counts that element's sites, in the structure's order.", "The formation energy is relative to hcp Mg, diamond Si and rhombohedral Bi.", "The relaxed crystal is itself among the listed phases, one from the Materials Project."], "structure": {"cell": {"a": 10.201, "b": 6.495, "c": 10.837}, "sites": [["Mg", "2a", 0, 0, 0.0012], ["Mg", "2a", 0, 0, 0.5], ["Mg", "4c", 0.2442, 0, 0.6746], ["Mg", "4c", 0.2555, 0, 0.1719], ["Mg", "4d", 0, 0.247, 0.2523], ["Mg", "4e", 0.5, 0.2477, 0.7524], ["Mg", "8f", 0.2552, 0.2412, 0.9233], ["Si", "2b", 0.5, 0, 0.0133], ["Bi", "2b", 0.5, 0, 0.5059]], "relaxed_in": "r²SCAN", "before_relaxation": {"source": "a calculated one from the Alexandria database", "space_group": "Amm2", "cell": {"a": 10.093, "b": 6.775, "c": 10.712}, "sites": [["Mg", "2a", 0, 0, 0], ["Mg", "2a", 0, 0, 0.498], ["Mg", "4c", 0.2439, 0, 0.6799], ["Mg", "4c", 0.2551, 0, 0.1809], ["Mg", "4d", 0, 0.2466, 0.2508], ["Mg", "4e", 0.5, 0.2475, 0.7497], ["Mg", "8f", 0.2574, 0.2347, 0.9306], ["Si", "2b", 0.5, 0, 0.019], ["Bi", "2b", 0.5, 0, 0.5034]]}}, "values": {"formation_energy_eV_per_atom": 0.034, "energy_above_hull_meV_per_atom": 123, "cohesive_energy_eV_per_atom": 1.9, "band_gap_eV": 0.0, "states_at_fermi_level_per_eV_per_atom": 0.35, "unenhanced_sommerfeld_coefficient_mJ_per_K2_per_mol_of_atoms": 0.81, "density_g_per_cm3": 2.67, "volume_Å3_per_atom": 22.44, "magnetic_order": "none", "formation_energy_with_spin_orbit_eV_per_atom": 0.039, "band_gap_with_spin_orbit_eV": 0.0, "states_at_fermi_level_with_spin_orbit_per_eV_per_atom": 0.35, "dimensions_of_bonding": 3, "is_polar": true, "nearest_neighbours_Å": {"Mg–Si": 3.03, "Mg–Mg": 3.1, "Mg–Bi": 3.12}, "neighbours": {"Mg1, Mg2 and Mg5": "12 Mg at 3.10 to 3.29 Å [anticuboctahedron]", "Mg3": "11 Mg at 3.10 to 3.25 Å and 1 Bi at 3.19 Å [anticuboctahedron]", "Mg4": "1 Si at 3.03 Å and 11 Mg at 3.11 to 3.25 Å", "Mg6": "2 Si at 3.07 and 3.25 Å, 8 Mg at 3.11 to 3.28 Å and 2 Bi at 3.12 and 3.20 Å", "Mg7": "1 Si at 3.10 Å, 10 Mg at 3.11 to 3.36 Å and 1 Bi at 3.14 Å", "Si": "10 Mg at 3.03 to 3.25 Å and 2 Bi at 3.25 Å [anticuboctahedron]", "Bi": "10 Mg at 3.12 to 3.20 Å and 2 Si at 3.25 Å [anticuboctahedron]"}, "lowest_mixture_of_other_formulas": [{"formula": "Mg", "share_of_atoms": 0.656}, {"formula": "Mg2Si", "space_group": "Fm-3m", "share_of_atoms": 0.188, "formation_energy_eV_per_atom": -0.204, "structure_is_from": "the Materials Project"}, {"formula": "Mg3Bi2", "space_group": "Ia-3", "share_of_atoms": 0.156, "formation_energy_eV_per_atom": -0.324, "structure_is_from": "the Materials Project"}], "energy_above_that_mixture_meV_per_atom": 123}, "notes_on_the_results": {"notes": ["Another structure of this formula, one from the Materials Project in space group P-6m2, lies 23 meV per atom below the crystal. That structure has a formation energy of 0.012 eV per atom and 22.2 Å³ per atom, and is listed with 16 atoms in its primitive cell. On its own mesh of k-points, that structure's gap is zero in r²SCAN.", "No moments survive from a start with parallel spins."]}, "run_times": {"relaxation_and_ground_state": ["The learned potential PET-MAD, first guess at the structure, which DFT may not use (16 atoms): 11 s on 4 vCPUs (Intel Xeon).", "r²SCAN single point, 2 runs (16 atoms): 29 s (108 k-points, light settings) and 48 s (32 k-points, spin-polarised) on 4 vCPUs (Intel Xeon).", "r²SCAN single point (16 atoms, 108 k-points, spin-polarised, light settings): 14 s on 16 vCPUs (Intel Xeon).", "r²SCAN relaxation, 2 runs (16 atoms): 43 s (108 k-points, 6 steps) and 56 s (576 k-points, 5 steps) on 16 vCPUs (Intel Xeon).", "r²SCAN single point with band energies (16 atoms, 120 k-points, bands at 126 k-points): 33 s on 16 vCPUs (Intel Xeon).", "r²SCAN single point with density of states (16 atoms, 75 k-points, 600-point k-mesh for the density of states): 25 s on 16 vCPUs (Intel Xeon).", "r²SCAN+SOC single point with density of states (16 atoms, 75 k-points, 600-point k-mesh for the density of states): 95 s on 16 vCPUs (Intel Xeon).", "Together these used 77 vCPU-minutes."]}}